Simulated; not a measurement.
{"formula": "Ba2UNpS6", "space_group": "P2_1/c", "property": "refractive index and optical absorption", "method": {"name": "r²SCAN+rVV10 by independent particles, moved to HSE06's gap, without excitons, local fields, phonons or spin–orbit coupling", "program": "dft", "known_error": "In our test on PbTe, whose gap spin–orbit coupling nearly closes, this method falsely made it a solar cell of 28% efficiency."}, "notes": ["Spin–orbit coupling, which is left out, splits a partly filled f shell, and may change the gap and this spectrum markedly.", "The onsets share the error of HSE06's gap. We have no test on such magnets, and in our tests on four magnetic dioxides of actinides HSE06 missed the measured gap by 0.3 eV on average.", "Coordinates of k are in the reciprocal axes of the conventional cell.", "The remaining notes are on the crystal's structure and ground state.", "A partly filled 5f shell has several states in r²SCAN, and a calculation can end in one that is up to 0.1 eV per atom above the lowest, with another gap and another ranking of the magnetic orders.", "The ground state's moments on uranium and neptunium are the spins alone, without the orbital moments that spin–orbit coupling brings. The real moments on uranium and neptunium, and their order, may be quite different, or they may vanish.", "r²SCAN puts the filled 5f levels of uranium and neptunium too high and the empty ones too low, so the real gap may be much wider than r²SCAN's.", "The ground state's two gaps alone don't show whether spin–orbit coupling has inverted the bands.", "With spin–orbit coupling a gap in r²SCAN+rVV10 is usually too narrow, unless the bands are inverted, so it needn't be nearer the real one than the gap without.", "r²SCAN+rVV10 can choose the wrong magnetic order, or give one to a crystal that really has none."], "caution": "Some of these results are doubtful; see the notes after them.", "structure": {"cell": {"a": 7.192, "b": 7.489, "c": 12.602, "beta": 124.76}, "sites": [["Ba", "4e", 0.2337, 0.0639, 0.7507], ["U", "2a", 0, 0, 0], ["Np", "2d", 0.5, 0, 0.5], ["S", "4e", 0.1457, 0.2071, 0.4525], ["S", "4e", 0.2502, 0.6953, 0.455], ["S", "4e", 0.3333, 0.0217, 0.2442]], "relaxed_in": "r²SCAN+rVV10", "starting_structure": "a calculated one from the Alexandria database"}, "values": {"refractive_index_at_long_wavelengths": 2.85, "electronic_permittivity": 8.12, "refractive_index_at_589_nm": 1.74, "refractive_index_at_589_nm_by_polarisation": {"nearly perpendicular to the ab plane": 1.5, "along b": 1.73, "at 6° from a": 1.96}, "birefringence_at_long_wavelengths": 0.085, "birefringence_at_589_nm": 0.454, "abbe_number": null, "onset_of_direct_absorption_at_1_per_μm_eV": 1.16, "onset_above_band_gap_eV": 0.04, "onset_of_direct_absorption_at_10_per_μm_eV": 1.31, "direct_absorption_at_589_nm_per_μm": 12, "efficiency_of_an_ideal_solar_cell_0.5_μm_thick_by_direct_absorption_percent": 30.6}, "ground_state": {"method": "r²SCAN+rVV10", "program": "dft", "energy_above_hull_meV_per_atom": 0, "magnetic_order": "ferromagnetic"}, "notes_on_the_results": {"notes": ["Spin–orbit coupling takes much of r²SCAN+rVV10's gap, so this spectrum, which lacks it, may be far from the real one.", "Every transition is moved up by 0.80 eV, which makes the least direct gap 1.12 eV, as in HSE06. That is also its band gap.", "The transition across r²SCAN+rVV10's least direct gap, at the zone-boundary point k = (0.5, 0, 0), is weak: its Kane energy 2|p|²/m is 0.07 eV, as a mean over polarisations. The first transition at that point whose mean Kane energy is 1 eV or more lies 2.49 eV higher.", "The polarisations' onsets lie close together: their spread, from where one reaches 1 per μm to where all do, is 0.04 eV.", "Up to 8 eV, the mean ε₂, smoothed by 0.1 eV, has peaks of 9.4 at 1.6 eV, 5.6 at 4.0 eV and 6.8 at 5.8 eV.", "Light of 589 nm lies above the direct gap, so the index there is the real part of a complex one, which we haven't tested and which can change fast with the wavelength. The mean index rises by 0.4959 from 656 to 486 nm, for an Abbe number of 1.5, which doesn't count, since the crystal absorbs at or near those wavelengths.", "Sunlight (AM1.5G) offers 43.8 mA/cm² above the band gap of 1.12 eV, of which a film 500 nm thick on a mirror, with no reflection at its front, absorbs 40.3. With only the radiative loss of a perfect absorber with that gap, a film's efficiency would be 30.6%. That is as uncertain as the absorption near the edge.", "The shift exceeds the gap that it corrects, so the strength of the absorption near the edge is uncertain. Where that absorption is strong, the index is uncertain too, even at long wavelengths. In a magnet one shift for all transitions is crude, and those within an ion's own shell, which colour many such crystals, are missing. With uranium and Np, spin–orbit coupling could lower the edge by anything from almost nothing to about 1.2 eV, and no value from this spectrum is corrected for that. If p, d or f levels of uranium and Np form a band edge, spin–orbit coupling mixes them, which can brighten a weak or forbidden transition, though not one that parity forbids. r²SCAN+rVV10 misplaces the f levels of uranium and Np, so the transitions from or to them are unreliable."]}, "run_times": {"this_property": ["HSE06 single point with band energies (20 atoms, 18 k-points, bands at 8 k-points, spin-polarised): 19 min on 16 vCPUs (AMD EPYC).", "HSE06 single point with band energies (20 atoms, 18 k-points, bands at 8 k-points, spin-polarised): 23 min on 32 vCPUs (Intel Xeon).", "PBEsol+U single point, 2 runs (20 atoms, 4 k-points, spin-polarised): 5.2 to 8.0 min each on 4 vCPUs (Intel Xeon).", "PBEsol+U search for the lowest filling of the orbitals (20 atoms, 4 k-points, spin-polarised, light settings): 12 min on 4 vCPUs (Intel Xeon).", "r²SCAN+rVV10 single point with independent-particle optics, with its SCF unconverged (20 atoms, 72 k-points, 167 empty bands, spin-polarised): 9.5 min on 16 vCPUs (Intel Xeon).", "r²SCAN+rVV10 single point with independent-particle optics, 2 runs (20 atoms, 72 k-points, spin-polarised): 7.3 min (1 k-point for the optics, 94 empty bands) and 31 min (167 empty bands, k·p interpolation between the k-points) on 16 vCPUs (AMD EPYC).", "Together these used 32 vCPU-hours."]}}